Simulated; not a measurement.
{"formula": "MnHg", "space_group": "Pm-3m", "property": "plasma frequency and Fermi velocity", "method": {"name": "r²SCAN", "program": "The DFT code and BoltzTraP2 26.3.1", "known_error": "In our tests on 28 metals, its plasma frequencies missed the measured ones by 13% in the median and were mostly too high, most of all in the magnets Fe and FeSn, at 1.7 and 2.6 times the measured."}, "notes": ["BoltzTraP2 interpolated the bands from 256 irreducible k-points. The sums over the Fermi surface are at 300 K, without spin–orbit coupling. The plasma frequency is Drude's, unscreened. All electrons are taken to have one mean free path λ, which isn't calculated. Correlations that make electrons heavier are left out.", "These are the figures of the magnetic order that is given, and can change much with that order.", "The remaining notes are on the crystal's structure and ground state.", "r²SCAN can give a metal moments that are too large, or that the real one lacks, and can choose the wrong order.", "r²SCAN's large moments on Mn made several metals' volumes over 5% too large in our tests."], "values": {"plasma_frequency_eV": 5.89, "rms_fermi_velocity_1e5_m_per_s": 7.31, "resistivity_times_mean_free_path_1e-16_ohm_m2": 11.0}, "structure": {"cell": {"a": 3.317}, "sites": [["Mn", "1a", 0, 0, 0], ["Hg", "1b", 0.5, 0.5, 0.5]], "relaxed_in": "r²SCAN", "starting_structure": "a measured one from the Crystallography Open Database"}, "ground_state": {"method": "r²SCAN", "program": "dft", "energy_above_hull_meV_per_atom": 41, "magnetic_order": "antiferromagnetic"}, "notes_on_the_results": {"notes": ["On their own k-mesh, these sums have 0.45 states per eV and atom at the Fermi level."]}, "run_times": {"this_property": ["r²SCAN single point with band energies, 3 runs (4 atoms, 14×14×14 k-mesh, spin-polarised): from 12 s (bands at 45 k-points) to 23 s (bands at 256 k-points) on 4 vCPUs (AMD EPYC), summing to 49 s.", "r²SCAN single point with band energies, 2 runs (4 atoms, 14×14×14 k-mesh, bands at 320 k-points, spin-polarised): 9 to 11 s each on 16 vCPUs (AMD EPYC).", "BoltzTraP2, band interpolation and Boltzmann transport, 3 runs (4 atoms, 8 bands): from 14 s (104 irreducible k-points) to 17 s (256 irreducible k-points) on 4 vCPUs (AMD EPYC), summing to 48 s.", "Together these used 12 vCPU-minutes."]}}